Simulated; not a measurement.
{"formula": "Rb3MnBr5", "space_group": "I4/mcm", "property": "effective masses", "method": {"name": "r²SCAN+U+rVV10 without spin–orbit coupling or phonons, as the bare bands' conductivity masses, averaged over each edge's carriers at 300 K", "program": "The DFT code and BoltzTraP2 26.3.1"}, "notes": ["A carrier's mass is the harmonic mean over directions.", "The distance to the next band is the least at one k-point, among the states within 0.1 eV of the edge.", "The moments are held in their order, which a real crystal may have lost at 300 K. Another order, even of nearly the same energy, can halve or double a heavy mass.", "These masses can depend strongly on the U, and with the same U two codes differed by a quarter in one of our tests. Real carriers in such a crystal may hop as small polarons, which are left out.", "Coordinates of k are in the reciprocal axes of the conventional cell.", "The remaining notes are on the crystal's structure and ground state.", "In our tests on five chlorides and bromides, the gap in r²SCAN with a U was up to 1.5 eV too narrow.", "r²SCAN+U+rVV10 can choose the wrong magnetic order, or give one to a crystal that really has none."], "caution": "Some of these results are doubtful; see the notes after them.", "structure": {"cell": {"a": 9.023, "c": 15.232}, "sites": [["Rb", "4a", 0, 0, 0.25], ["Rb", "8h", 0.1539, 0.6539, 0], ["Mn", "4b", 0, 0.5, 0.25], ["Br", "4c", 0, 0, 0], ["Br", "16l", 0.1541, 0.6541, 0.3504]], "relaxed_in": "r²SCAN+U+rVV10 (U = 1.7 eV on Mn)", "starting_structure": "a calculated one from the Materials Project"}, "values": {"electron_mass_mₑ": 0.93, "electron_masses_by_direction_mₑ": {"in the ab plane": 0.95, "along c": 0.9}, "electron_density_of_states_mass_mₑ": 0.66, "effective_density_of_conduction_states_at_300_K_per_cm3": 1.3e+19, "conduction_bottom_at": "Γ", "distance_to_the_next_conduction_band_of_its_spin_eV": 0.09, "hole_mass_mₑ": 7.0, "hole_masses_by_direction_mₑ": {"in the ab plane": 7.0, "along c": 7.0}, "hole_density_of_states_mass_mₑ": 4.5, "effective_density_of_valence_states_at_300_K_per_cm3": 2.4e+20, "valence_top_at": "zone-boundary point k = (0, 0, 1)", "distance_to_the_next_valence_band_of_its_spin_eV": 0.0}, "ground_state": {"method": "r²SCAN+U+rVV10", "program": "dft", "energy_above_hull_meV_per_atom": 13, "magnetic_order": "antiferromagnetic", "kind_of_order_is_decided_in_this_method": false}, "notes_on_the_results": {"notes": ["The remaining notes are on the crystal's structure and ground state.", "The magnetic order is undecided, since the lowest states are too close to rank with confidence.", "The gap depends on the order: in r²SCAN+U+rVV10 and on the same k-points, another state, with a net moment of 5.0 μB per formula unit, has a gap that is 0.15 eV narrower."], "on_the_method": {"known_error": "We have no test on magnets or on bands as narrow as its holes', whose masses depend strongly on the functional and the U, and whose real carriers often hop as small polarons."}}, "run_times": {"this_property": ["r²SCAN+U+rVV10 single point with band energies, 5 runs (18 atoms, 75 k-points, spin-polarised): from 13 s (bands at 18 k-points) to 3.6 min (bands at 320 k-points) on 16 vCPUs, summing to 9.2 min.", "BoltzTraP2, band interpolation and Boltzmann transport (18 atoms, 24 bands, 142 irreducible k-points): 5 s on 4 vCPUs (AMD EPYC).", "Together these used 2.5 vCPU-hours."]}}